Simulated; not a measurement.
{"formula": "LiBH4", "space_group": "Ama2", "property": "effective masses", "method": {"name": "r²SCAN without spin–orbit coupling or phonons, as the bare bands' conductivity masses, averaged over each edge's carriers at 300 K", "program": "The DFT code and BoltzTraP2 26.3.1", "known_error": "In our tests against HSE06 with spin–orbit coupling, r²SCAN's mean masses were 8% off for the electrons of 12 semiconductors and 13% off for the holes of nine, which were mostly too light."}, "notes": ["A carrier's mass is the harmonic mean over directions.", "The distance to the next band is the least at one k-point, among the states within 0.1 eV of the edge.", "Coordinates of k are in the reciprocal axes of the conventional cell.", "The remaining notes are on the crystal's structure and ground state.", "A real form can lie above another if it is made at high pressure or temperature. DFT can also misrank two forms, as r²SCAN puts rutile above anatase, and hcp Co above bcc.", "The gap in r²SCAN is typically 20 to 30% too narrow, by our tests."], "caution": "The crystal's structure or ground state is in some doubt; see the notes after the results.", "values": {"electron_mass_mₑ": 0.72, "electron_masses_by_direction_mₑ": {"along c": 0.58, "along a": 0.63, "along b": 1.2}, "electron_density_of_states_mass_mₑ": 0.8, "effective_density_of_conduction_states_at_300_K_per_cm3": 1.8e+19, "conduction_bottom_at": "zone-boundary point k = (0, 1, 0)", "distance_to_the_next_conduction_band_eV": 0.31, "hole_mass_mₑ": 2.0, "hole_masses_by_direction_mₑ": {"along c": 1.4, "along b": 2.0, "along a": 3.7}, "hole_density_of_states_mass_mₑ": 6.9, "effective_density_of_valence_states_at_300_K_per_cm3": 4.5e+20, "valence_top_at": "near k = (0, 0.28, 0.32)", "distance_to_the_next_valence_band_eV": 0.08}, "structure": {"cell": {"a": 6.275, "b": 5.653, "c": 5.642}, "sites": [["Li", "4a", 0, 0, 0], ["B", "4b", 0.25, 0.2359, 0.2385], ["H", "4b", 0.25, 0.0206, 0.2398], ["H", "4b", 0.25, 0.2878, 0.4473], ["H", "8c", 0.0922, 0.3152, 0.1408]], "relaxed_in": "r²SCAN", "starting_structure": "a calculated one from the Materials Project"}, "ground_state": {"method": "r²SCAN", "program": "dft", "energy_above_hull_meV_per_atom": 20, "magnetic_order": "none"}, "notes_on_the_results": {"notes": ["The remaining notes are on the crystal's structure and ground state.", "The crystal lies 20 meV per atom above another structure of this formula, one from the Materials Project in space group Pnma."]}, "run_times": {"this_property": ["r²SCAN single point with band energies, 2 runs (12 atoms, 96 k-points): 8 s (bands at 1 k-point) and 10 s (bands at 103 k-points) on 4 vCPUs (AMD EPYC).", "r²SCAN single point with band energies, 4 runs (12 atoms, 96 k-points): from 6 s (bands at 320 k-points) to 9 s (bands at 282 k-points) on 16 vCPUs (AMD EPYC), summing to 30 s.", "BoltzTraP2, band interpolation and Boltzmann transport (12 atoms, 5 bands, 603 irreducible k-points): 10 s on 4 vCPUs (AMD EPYC).", "Together these used 9.9 vCPU-minutes."]}}